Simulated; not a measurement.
{"formula": "MnCr2Se6", "space_group": "C2/m", "property": "Bader charges", "method": {"name": "r²SCAN+rVV10, with Bader's analysis of the density", "program": "our DFT code", "known_error": "In our tests on over 100 crystals, our DFT code's and VASP's mean charges of an element differed by 0.01 e in the median, and by about 0.3 e at most, in perchlorates, where our DFT code's match a calculation with all the electrons."}, "notes": ["Sites are numbered by element in the order of the structure's list, and are given only where an element's atoms differ by 0.05 e or more.", "A Bader charge is not an oxidation state: in a salt it's usually smaller, and in an alloy it also counts how the atoms share the space.", "Our own script averages the atoms' charges, and gives any maximum of the density on a bond between two like atoms of a non-metal or metalloid to those atoms.", "Electrons between the atoms, as in an electride, count as an atom's unless the density has a maximum there.", "The remaining notes are on the crystal's structure and ground state.", "Without a U, r²SCAN+rVV10 can turn an insulating sulfide or selenide with moments into a metal, as r²SCAN did GaV₄S₈ in our tests, though most such metals had no gap in HSE06 either.", "r²SCAN+rVV10 can give a metal moments that are too large, or that the real one lacks, and can choose the wrong order."], "structure": {"cell": {"a": 12.906, "b": 3.535, "c": 8.343, "beta": 104.61}, "sites": [["Mn", "2a", 0, 0, 0], ["Cr", "4i", 0.3315, 0, 0.6628], ["Se", "4i", 0.0285, 0, 0.3052], ["Se", "4i", 0.3072, 0, 0.3591], ["Se", "4i", 0.3628, 0, 0.9713]], "relaxed_in": "r²SCAN+rVV10", "starting_structure": "a calculated one from the Alexandria database"}, "values": {"mean_charges_e": {"Mn": 1.12, "Cr": 1.2, "Se": -0.59}, "charges_of_unlike_sites_e": {"Se1": -0.57, "Se2": -0.63, "Se3": -0.56}, "mean_basin_volumes_Å3": {"Mn": 10.2, "Cr": 10.2, "Se": 25.6}}, "ground_state": {"method": "r²SCAN+rVV10", "program": "our DFT code", "energy_above_hull_meV_per_atom": 17, "magnetic_order": "ferromagnetic"}, "run_times": {"this_property": ["Our DFT code, r²SCAN+rVV10 single point with Bader charges (9 atoms, 640 k-points, spin-polarised): 78 s on 16 vCPUs (AMD EPYC)."]}}